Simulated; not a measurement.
{"formula": "Ag2Ga2Te3Se", "space_group": "C2", "property": "spontaneous polarisation and its reversal", "method": {"name": "r²SCAN+rVV10, with a search for a non-polar structure from which the Berry phase could be followed, at 0 K", "program": "The DFT code, with our own scripts for that search", "known_error": "The error of these figures isn't known, since our tests against measurement counted no such run."}, "notes": ["Of six far references that were found, DFT was given only the two that a learned potential, PET-OMat, chose after relaxing each itself. No value here is the potential's.", "References were sought only in the crystal's primitive cell. An antipolar order that needs a larger cell wasn't tried, and could lie far lower, even below the crystal.", "The search can miss a real ferroelectric, as in our tests it did NaNO₂, which reverses by turning its groups.", "The values leave out spin–orbit coupling.", "The remaining notes are on the crystal's structure and ground state.", "r²SCAN+rVV10 puts Cu's and Ag's filled d levels too high, so such a compound's gap is typically 0.6 to 1.1 eV too narrow, and can close.", "With spin–orbit coupling a gap in r²SCAN+rVV10 is usually too narrow, so it needn't be nearer the real one than the gap without."], "caution": "Some of these results are doubtful; see the notes after them.", "values": {"spontaneous_polarisation_μC_per_cm2": null, "switching_barrier_upper_bound_meV_per_atom": null, "polar_well_depth_upper_bound_meV_per_atom": null, "ideal_switching_field_upper_bound_MV_per_cm": null}, "structure": {"cell": {"a": 13.197, "b": 6.291, "c": 6.198, "beta": 117.02}, "sites": [["Ag", "4c", 0.1179, 0, 0.857], ["Ga", "4c", 0.1218, 0.4778, 0.3822], ["Te", "2a", 0, 0.7118, 0], ["Te", "4c", 0.2499, 0.7345, 0.7341], ["Se", "2b", 0, 0.2663, 0.5]], "relaxed_in": "r²SCAN+rVV10", "starting_structure": "a calculated one from the Open Quantum Materials Database"}, "ground_state": {"method": "r²SCAN+rVV10", "program": "dft", "energy_above_hull_meV_per_atom": 9, "magnetic_order": "none"}, "notes_on_the_results": {"notes": ["This run failed a check, so its figures are only in these notes, as calculated, and aren't given as values. The non-polar structure that was found is so distant that, without a firm path to it, it says little of the polar well.", "No polarisation or barrier is given. The reference is a non-polar structure halfway to the reversed crystal, but it has no gap, or one under 0.15 eV, in r²SCAN+rVV10 (whose gaps are usually too narrow). Each atom is taken straight to a nearby place of its kind in the reversed copy, so routes on which a group turns far, and most on which layers slide, aren't tried.", "Relaxed with its symmetry held, the reference has space group Immm, and came out 397 meV per atom above the crystal.", "With its own axes and origin, it has a = 4.777 Å, b = 5.7 Å and c = 14.534 Å, with Ag at 4i (0, 0, 0.4021), Ga at 4i (0, 0, 0.1263), Te at 2b (0, 0.5, 0.5), Te at 4j (0.5, 0, 0.3005) and Se at 2d (0.5, 0, 0.5).", "The reference lies so high that it says little of how firmly the crystal is polar, and no depth is given for the polar well.", "The search found only far references, which take a large shear, or a shift of over 1.2 Å for some atom or 0.56 Å as a root mean square. A real crystal may well not switch by so long a route."]}, "run_times": {"this_property": ["The learned potential PET-OMat, screening of polarisation-switching paths (8 atoms, 6 paths): 24 s on 4 vCPUs (AMD EPYC).", "r²SCAN+rVV10 relaxation, 6 runs (8 atoms): from 10 s (180 k-points, 6 steps) to 32 s (480 k-points, 7 steps) on 16 vCPUs, summing to 2.0 min.", "r²SCAN+rVV10 single point (8 atoms, 480 k-points): 8 s on 16 vCPUs (AMD EPYC).", "Together these used 35 vCPU-minutes."]}}